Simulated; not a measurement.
{"formula": "Cs2Y2NpSe6", "space_group": "C2/m", "property": "electric field gradients and quadrupole couplings", "method": {"name": "r²SCAN+rVV10", "program": "dft", "known_error": "In our tests on 74 crystals, none a known magnet or with a U, 83 quadrupole couplings lay typically 10% from the measured ones, but small ones can be far off, and in four salts with nearly degenerate d orbitals Fe's Mössbauer splittings were mostly 1.6 to 3 times too large."}, "notes": ["The gradients are for atoms at rest. Vzz is the tensor's principal value of largest size. A coupling is the size of eQVzz/h, for the isotope's tabulated quadrupole moment Q (Stone, IAEA, INDC(NDS)-0833, 2021). A site's number counts its element's sites in the structure's order.", "Spin–orbit coupling is left out, which can move the gradients at and beside Np. In our tests it moved some heavy elements' by next to nothing, and Bi's in Bi₂Se₃ by over half.", "The gradients are those of the magnetic state, whose order, uneven filling of the orbitals or slight distortion can give a site a gradient or an asymmetry that the structure's symmetry forbids. Where it makes a site's atoms differ, the largest is given. An NQR line leaves out the hyperfine field of that order, which would split it.", "The remaining notes are on the crystal's structure and ground state.", "A partly filled 5f shell has several states in r²SCAN, and a calculation can end in one that is up to 0.1 eV per atom above the lowest, with another gap and another ranking of the magnetic orders.", "The ground state's moments on neptunium are the spins alone, without the orbital moments that spin–orbit coupling brings. The real moments on neptunium, and their order, may be quite different, or they may vanish.", "r²SCAN puts the filled 5f levels of neptunium too high and the empty ones too low, so the real gap may be much wider than r²SCAN's.", "With spin–orbit coupling a gap in r²SCAN+rVV10 is usually too narrow, so it needn't be nearer the real one than the gap without.", "r²SCAN+rVV10 can choose the wrong magnetic order, or give one to a crystal that really has none."], "caution": "Some of these results are doubtful; see the notes after them.", "values": {"sites": {"Cs": {"Vzz_1e21_V_per_m2": -11.4, "asymmetry": 0.06, "Vzz_axis": "at 42° to its shortest bond (to Se)", "isotope": "133Cs", "quadrupole_coupling_size_MHz": 0.945, "highest_NQR_line_MHz": 0.202}, "Y": {"Vzz_1e21_V_per_m2": 1.44, "asymmetry": 0.15}, "Np": {"Vzz_1e21_V_per_m2": null}, "Se1": {"Vzz_1e21_V_per_m2": 0.47, "asymmetry": 0.41}, "Se2": {"Vzz_1e21_V_per_m2": 0.45, "asymmetry": 0.84}}}, "structure": {"cell": {"a": 7.192, "b": 12.459, "c": 8.826, "beta": 106.1}, "sites": [["Cs", "4g", 0, 0.1686, 0], ["Y", "4h", 0, 0.3332, 0.5], ["Np", "2c", 0, 0, 0.5], ["Se", "4i", 0.2671, 0, 0.3163], ["Se", "8j", 0.2274, 0.1643, 0.684]], "relaxed_in": "r²SCAN+rVV10", "starting_structure": "a calculated one from the Alexandria database"}, "ground_state": {"method": "r²SCAN+rVV10", "program": "dft", "energy_above_hull_meV_per_atom": 0, "magnetic_order": "antiferromagnetic"}, "notes_on_the_results": {"notes": ["In 10²¹ V/m², Vzz comes out as +9.56 (asymmetry 0.12) at Np. That isn't given as a value, since the f shell may be partly filled, and this calculation can't be relied on for which of its orbitals are filled.", "Where the asymmetry is near 1, Vzz's sign and axis say little.", "The remaining notes are on the crystal's structure and ground state.", "The spins lie 7.2 Å or more apart and hardly couple, so they would be paramagnetic at all but the lowest temperatures.", "The ground state's band edges weren't searched for again with spin–orbit coupling, so its gap with that may be too wide."]}, "run_times": {"this_property": ["r²SCAN+rVV10 single point with electric field gradients (22 atoms, 48 k-points, spin-polarised): 2.7 min on 16 vCPUs (Intel Xeon)."]}}